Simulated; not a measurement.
{"formula": "LaZnB5O10", "space_group": "P2_1/c", "property": "surface energy and band edges", "of": {"face": "(0 0 1)", "termination": "BO (out of BO2), with O (out of BO2) at 0.17 Å and B at 0.57 Å beneath it as cut"}, "method": {"name": "r²SCAN on a slab, with HSE06 for the band edges that are marked so", "program": "dft", "known_error": "In our tests on ten faces, ionisation energies were on average 0.4 eV off in HSE06 and 0.8 in r²SCAN, and up to 1.1 and 1.7 too low (MgO), and seven faces' affinities 0.3 and 0.4 eV off on average, and up to 0.9 and 1.2; the surface energy is untested."}, "notes": ["The band edges are the crystal's own, and leave out the face's states in the gap.", "The cut isn't flat, but goes round some atoms.", "The cut breaks 9.0 B–O (1.37 to 1.49 Å), 6.0 La–O (2.55 to 2.67 Å) and 3.0 Zn–O (2.08 Å) bonds per nm², for the two new faces together.", "The slab is bare and stoichiometric. A learned potential (PET-OMat) chose its cut and starting positions, from which r²SCAN relaxed it, with its middle held. A reconstruction may have been missed.", "The remaining notes are on the crystal's structure and ground state.", "The gap in r²SCAN is typically 20 to 30% too narrow, by our tests."], "caution": "Some of these results are doubtful; see the notes after them.", "values": {"surface_energy_J_per_m2": 0.93, "ionisation_energy_eV": 7.5, "electron_affinity_eV": 1.91, "ionisation_energy_hse06_eV": 8.35, "electron_affinity_hse06_eV": 1.17, "gap_at_face_eV": 4.89, "filled_surface_states_above_valence_top_eV": 0.42, "empty_surface_states_below_conduction_bottom_eV": 0.28, "tensile_surface_stress_averaged_over_directions_N_per_m": 1.1, "outer_atoms_move_out_from_slab_middle_A": {"B": -0.75, "O": 0.0}}, "structure": {"cell": {"a": 8.783, "b": 7.61, "c": 12.674, "beta": 131.26}, "sites": [["La", "4e", 0.0537, 0.1842, 0.2348], ["Zn", "4e", 0.4903, 0.5877, 0.8802], ["B", "4e", 0.0957, 0.6728, 0.6103], ["B", "4e", 0.1576, 0.5945, 0.0071], ["B", "4e", 0.2683, 0.0345, 0.0521], ["B", "4e", 0.3559, 0.5832, 0.2671], ["B", "4e", 0.4888, 0.1847, 0.9156], ["O", "4e", 0.0306, 0.7202, 0.9916], ["O", "4e", 0.085, 0.108, 0.9152], ["O", "4e", 0.1207, 0.5391, 0.8915], ["O", "4e", 0.2146, 0.7195, 0.2397], ["O", "4e", 0.2281, 0.5224, 0.6433], ["O", "4e", 0.3184, 0.6253, 0.5098], ["O", "4e", 0.3221, 0.5373, 0.1384], ["O", "4e", 0.3273, 0.0805, 0.8136], ["O", "4e", 0.4389, 0.1531, 0.4328], ["O", "4e", 0.44, 0.1545, 0.1276]], "relaxed_in": "r²SCAN", "starting_structure": "a measured one from the Crystallography Open Database", "slab": {"atoms": 204, "thickness_A": 28.6, "surface_cell": {"a": 7.61, "b": 8.78, "gamma": 90.0}}}, "ground_state": {"method": "r²SCAN", "program": "dft", "energy_above_hull_meV_per_atom": 0, "magnetic_order": "none"}, "notes_on_the_results": {"notes": ["Relaxing forms new B–O bonds of 1.39 Å in place of severed ones.", "It moves B atoms by up to 2.1 Å, so the values are of a face that has rearranged, and may no longer end as it was cut."]}, "run_times": {"this_property": ["The learned potential PET-OMat, first guess at the structure, which DFT may not use (68 atoms): 18 s on 4 vCPUs (AMD EPYC).", "The learned potential PET-OMat, screening and relaxations of candidate slabs, 6 runs: from 8 s (at most 128 atoms) to 18 min (at most 200 atoms, 7 faces) on 16 vCPUs (AMD EPYC), summing to 30 min.", "r²SCAN relaxation in a fixed cell, 8 runs (6 k-points, cell with vacuum): from 70 s (136 atoms, 6 steps) to 3.7 min (204 atoms, 5 steps) on 16 vCPUs (Intel Xeon), summing to 18 min.", "r²SCAN single point, 15 runs: from 14 s (68 atoms, 3×3×3 k-mesh) to 2.5 min (204 atoms, 9 k-points, cell with vacuum) on 16 vCPUs (Intel Xeon), summing to 15 min.", "r²SCAN single point with band energies, 6 runs: from 8 s (68 atoms, 12 k-points, bands at 1 k-point) to 6.2 min (204 atoms, 9 k-points, bands at 17 k-points, cell with vacuum) on 16 vCPUs, summing to 17 min.", "HSE06 single point with band energies (68 atoms, 12 k-points, bands at 4 k-points): 1.8 min on 16 vCPUs (Intel Xeon).", "HSE06 single point, 4 runs (136 atoms, cell with vacuum): from 2.2 min to 5.4 min (both of those: 4 k-points) on 16 vCPUs, summing to 13 min.", "Together these used 25 vCPU-hours.", "These runs were for 4 cuts of its faces together."]}}